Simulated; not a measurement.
{"formula": "CaAc2PtO6", "space_group": "P2_1/c", "property": "Bader charges", "method": {"name": "r²SCAN, with Bader's analysis of the density", "program": "our DFT code", "known_error": "In our tests on over 100 crystals, our DFT code's and VASP's mean charges of an element differed by 0.01 e in the median, and by about 0.3 e at most, in perchlorates, where our DFT code's match a calculation with all the electrons."}, "notes": ["A Bader charge is not an oxidation state: in a salt it's usually smaller, and in an alloy it also counts how the atoms share the space.", "Our own script averages the atoms' charges, and gives any maximum of the density on a bond between two like atoms of a non-metal or metalloid to those atoms.", "The values leave out spin–orbit coupling.", "The remaining notes are on the crystal's structure and ground state.", "In our tests on compounds of Rh, Ir, Pd, Pt or Au with oxygen or a halogen, the gap in r²SCAN was typically 30 to 50% narrower than HSE06's, which may itself be too wide.", "With spin–orbit coupling a gap in r²SCAN is usually too narrow, so it needn't be nearer the real one than the gap without."], "structure": {"cell": {"a": 5.837, "b": 5.947, "c": 10.109, "beta": 124.85}, "sites": [["Ca", "2a", 0, 0, 0], ["Pt", "2d", 0.5, 0, 0.5], ["Ac", "4e", 0.261, 0.0454, 0.7503], ["O", "4e", 0.1782, 0.0253, 0.2645], ["O", "4e", 0.2672, 0.6962, 0.0449], ["O", "4e", 0.3562, 0.2225, 0.0483]], "relaxed_in": "r²SCAN", "starting_structure": "a calculated one from the Alexandria database"}, "values": {"mean_charges_e": {"Ca": 1.53, "Pt": 1.55, "Ac": 2.27, "O": -1.27}, "mean_basin_volumes_Å3": {"Ca": 10.5, "Pt": 12.2, "Ac": 21.3, "O": 13.1}}, "ground_state": {"method": "r²SCAN", "program": "our DFT code", "energy_above_hull_meV_per_atom": 0, "magnetic_order": "none"}, "run_times": {"this_property": ["Our DFT code, r²SCAN single point with Bader charges (20 atoms, 140 k-points): 25 s on 16 vCPUs (Intel Xeon)."]}}